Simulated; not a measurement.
{"material": "monolayer MoSe₂ on Rh(110)", "family": "contacts to monolayer semiconductors", "design": {"channel": "MoSe2", "contact": "Rh", "face": "(110)"}, "system": "monolayer MoSe₂ on Rh(110)", "channel": "MoSe₂", "contact": "Rh", "contact_structure": "fcc", "contact_face": "(110)", "method": "One unstrained sheet on a slab of the contact, relaxed in r²SCAN+rVV10 by our DFT code, with 0.1 eV of Gaussian smearing, from a structure that the learned potential PET-MAD had chosen and relaxed. The Fermi level and the electrostatic potential are from r²SCAN+rVV10 single points in our DFT code. The work of separation is from r²SCAN+rVV10 single points on the whole and its two parts, in our DFT code. The free sheet's HSE06 band edges, from our DFT code, with corrections for spin–orbit coupling and the k-mesh from r²SCAN+rVV10 in VASP 6.6.1 (our patched build), are placed by the electrostatic potential at the sheet's innermost atoms. The values are the cells' weighted mean. The sheet can shift the work function even of this contact's underside, so that is taken from a single point on each bare slab, with the contact's atoms left in place, in r²SCAN+rVV10 in our DFT code. The change in the vacuum level is counted from that bare underside too, so it includes any change that the sheet makes by moving the contact's top atoms.", "check_against_measurements": {"summary": "Against published spectra of 18 monolayers on clean conductors (such as those of Bruix et al.), hole barriers were 0.20 eV off (root mean square, and 0.64 at worst), and the change from one channel to another 0.13 eV off, while three monolayer transistors' electron barriers (Xing et al. and Liu et al.) were 0.16 to 0.63 eV under the calculated ones. The change from one contact to another is much less sure: in those spectra it was 0.23 eV off, no better than predicting no change (0.20), and in devices, mostly of thicker flakes that were calculated as one sheet, it was 0.34 eV off against 0.42, a gain that rests on one laboratory's series, with only 5 of 14 large calculated changes measured at half their size or more. One more measured contact gave no result, as its relaxation didn't settle. A later comparison, with one spectrum each of MoSSe, WSSe, PtTe₂, phosphorene, arsenene and PbI₂ (such as that of Sakano et al.), was worse: their hole barriers were 0.38 eV off (0.73 for phosphorene), and a change of channel 0.41 eV, against 0.73 for predicting none. Beyond those, only the dichalcogenides of Mo and W, PtSe₂, InSe and GaSe were compared. The other properties, the metallic compounds and most of the other contacts weren't.", "properties": {"electron barrier": {"bar": "missed, with an error of 0.23 eV in a change of contact in spectra, against 0.20 for predicting no change, though it met the bar in devices and, over all the spectra, for a change of channel", "least_change_taken_as_resolved": "0.45 eV"}, "hole barrier": {"bar": "missed, with an error of 0.23 eV in a change of contact in spectra, against 0.20 for predicting no change, though it met the bar in devices and, over all the spectra, for a change of channel", "least_change_taken_as_resolved": "0.45 eV"}}, "failed": {"a barrier's change between two contacts, against spectra": "an error in a change of 0.23 eV, against a bar of 0.40 and 0.20 for predicting no change, though it beat that against devices"}}, "limits": "This is an ideal, clean and static contact to an undoped sheet, unlike a metal that is evaporated straight onto one. The free sheet's edges are moved rigidly, which leaves out the contact's screening of the gap and the mixing of their states. Barriers read from transistors can be far lower. Only pure Fe, Co and Ni have spin, and no charge density wave is looked for, though a contact's free top layer can relax into one. A thin slab's work function and the change in its vacuum level swing with its thickness, and the sheet can settle differently on each slab. Here the two slabs' changes are 0.18 eV apart (3.9% of the work function).", "caution": "Some of these results are doubtful; see the notes after them.", "definitions": "The electron barrier is the sheet's conduction edge less the Fermi level, and the hole barrier the Fermi level less its valence edge. The spacing is between the two facing planes of atoms. The work of separation parts the two without letting either relax.", "free_sheet": {"structure": "2H", "lattice_A": [3.304, 3.304], "ionisation_energy_eV": 5.622, "electron_affinity_eV": 3.817}, "values": {"electron_barrier_eV": 0.863, "hole_barrier_eV": 0.942, "work_function_of_slab_underside_eV": 4.629, "vacuum_level_change_on_adding_sheet_eV": -0.009, "rigid_work_of_separation_J_per_m2": 1.514, "spacing_between_outer_planes_A": 2.251}, "cells": [{"contact_thickness": "6 planes", "contact_strains": [0.0166, -0.0129], "area_A2": 132.33, "weight": 0.5, "values": {"electron_barrier_eV": 0.83, "hole_barrier_eV": 0.975, "work_function_of_slab_underside_eV": 4.511, "vacuum_level_change_on_adding_sheet_eV": 0.081, "rigid_work_of_separation_J_per_m2": 1.539, "spacing_between_outer_planes_A": 2.272}, "largest_force_eV_per_A": 0.019, "structure_from_learned_potential": {"cell_A": [[-6.607, 0.0, 0.0], [1.652, -20.027, 0.0], [0.0, 0.0, 26.215]], "symbols": ["Mo", "Se", "Se", "Mo", "Se", "Se", "Mo", "Se", "Se", "Mo", "Se", "Se", "Mo", "Se", "Se", "Mo", "Se", "Se", "Mo", "Se", "Se", "Mo", "Se", "Se", "Mo", "Se", "Se", "Mo", "Se", "Se", "Mo", "Se", "Se", "Mo", "Se", "Se", "Mo", "Se", "Se", "Mo", "Se", "Se", "Rh", "Rh", "Rh", "Rh", "Rh", "Rh", "Rh", "Rh", "Rh", "Rh", "Rh", "Rh", "Rh", "Rh", "Rh", "Rh", "Rh", "Rh", "Rh", "Rh", "Rh", "Rh", "Rh", "Rh", "Rh", "Rh", "Rh", "Rh", "Rh", "Rh", "Rh", "Rh", "Rh", "Rh", "Rh", "Rh", "Rh", "Rh", "Rh", "Rh", "Rh", "Rh", "Rh", "Rh", "Rh", "Rh", "Rh", "Rh", "Rh", "Rh", "Rh", "Rh", "Rh", "Rh", "Rh", "Rh", "Rh", "Rh", "Rh", "Rh", "Rh", "Rh", "Rh", "Rh", "Rh", "Rh", "Rh", "Rh", "Rh", "Rh", "Rh", "Rh", "Rh", "Rh", "Rh", "Rh", "Rh", "Rh"], "positions_A": [[-8.583, -17.56, 17.553], [-8.539, -15.65, 19.202], [-8.564, -15.712, 15.83], [-10.162, -14.722, 17.511], [-10.153, -12.776, 19.127], [-10.127, -12.843, 15.814], [-5.248, -17.569, 17.537], [-5.231, -15.647, 19.178], [-5.224, -15.674, 15.885], [-6.893, -14.73, 17.514], [-6.853, -12.787, 19.131], [-6.847, -12.871, 15.815], [-8.493, -11.858, 17.451], [-8.516, -9.918, 19.066], [-8.497, -9.973, 15.718], [-10.159, -8.982, 17.394], [-10.206, -7.071, 19.046], [-10.178, -7.067, 15.699], [-5.196, -11.869, 17.449], [-5.209, -9.919, 19.054], [-5.183, -9.986, 15.762], [-6.878, -8.987, 17.392], [-6.916, -7.076, 19.041], [-6.912, -7.061, 15.725], [-8.572, -6.099, 17.395], [-8.602, -4.218, 19.084], [-8.609, -4.124, 15.781], [-10.287, -3.248, 17.469], [-10.256, -1.373, 19.164], [-10.288, -1.315, 15.858], [-5.269, -6.114, 17.411], [-5.313, -4.237, 19.101], [-5.344, -4.192, 15.757], [-6.95, -3.219, 17.46], [-6.951, -1.36, 19.165], [-6.948, -1.254, 15.824], [-8.602, -0.39, 17.518], [-8.571, 1.502, 19.192], [-8.587, 1.532, 15.903], [-5.298, -0.367, 17.532], [-5.273, 1.51, 19.215], [-5.283, 1.537, 15.838], [-0.486, -18.496, 13.494], [-0.409, -13.806, 13.523], [-2.664, -16.93, 13.578], [-0.312, -9.256, 13.562], [-2.642, -12.346, 13.529], [-4.878, -15.417, 13.498], [-0.04, -4.604, 13.526], [-2.429, -7.7, 13.498], [-4.739, -10.746, 13.479], [0.023, -0.056, 13.558], [-2.244, -3.138, 13.504], [-4.556, -6.176, 13.511], [-4.366, -1.544, 13.508], [-4.884, -17.73, 12.24], [-4.786, -13.089, 12.22], [-0.456, -16.166, 12.235], [-4.655, -8.469, 12.227], [-0.348, -11.547, 12.228], [-2.621, -14.64, 12.234], [-4.492, -3.856, 12.213], [-0.191, -6.934, 12.213], [-2.493, -10.015, 12.211], [-2.721, -19.25, 12.234], [-0.034, -2.31, 12.227], [-2.326, -5.395, 12.225], [-2.203, -0.784, 12.233], [-2.668, -16.946, 10.93], [-2.541, -12.324, 10.93], [-4.828, -15.406, 10.93], [-2.414, -7.703, 10.93], [-4.701, -10.784, 10.93], [-0.381, -13.865, 10.93], [-2.287, -3.081, 10.93], [-4.574, -6.162, 10.93], [-0.254, -9.243, 10.93], [-0.508, -18.487, 10.93], [-4.447, -1.541, 10.93], [-0.127, -4.622, 10.93], [-6.607, 0.0, 10.93], [-0.445, -16.176, 9.548], [-0.318, -11.554, 9.548], [-2.605, -14.635, 9.548], [-0.191, -6.933, 9.548], [-2.478, -10.014, 9.548], [-4.765, -13.095, 9.548], [-0.064, -2.311, 9.548], [-2.351, -5.392, 9.548], [-4.638, -8.473, 9.548], [-4.892, -17.716, 9.548], [-2.224, -0.77, 9.548], [-4.511, -3.851, 9.548], [-2.732, -19.257, 9.548], [-4.828, -15.406, 8.188], [-4.701, -10.784, 8.188], [-0.381, -13.865, 8.188], [-4.574, -6.162, 8.188], [-0.254, -9.243, 8.188], [-2.541, -12.324, 8.188], [-4.447, -1.541, 8.188], [-0.127, -4.622, 8.188], [-2.414, -7.703, 8.188], [-2.668, -16.946, 8.188], [0.0, 0.0, 8.188], [-2.287, -3.081, 8.188], [-0.508, -18.487, 8.188], [-2.605, -14.635, 7.0], [-2.478, -10.014, 7.0], [-4.765, -13.095, 7.0], [-2.351, -5.392, 7.0], [-4.638, -8.473, 7.0], [-0.318, -11.554, 7.0], [-2.224, -0.77, 7.0], [-4.511, -3.851, 7.0], [-0.191, -6.933, 7.0], [-0.445, -16.176, 7.0], [-2.732, -19.257, 7.0], [-0.064, -2.311, 7.0], [-4.892, -17.716, 7.0]]}, "structure_after_dft": {"cell_A": [[-6.607, 0.0, 0.0], [1.652, -20.027, 0.0], [0.0, 0.0, 26.215]], "symbols": ["Mo", "Se", "Se", "Mo", "Se", "Se", "Mo", "Se", "Se", "Mo", "Se", "Se", "Mo", "Se", "Se", "Mo", "Se", "Se", "Mo", "Se", "Se", "Mo", "Se", "Se", "Mo", "Se", "Se", "Mo", "Se", "Se", "Mo", "Se", "Se", "Mo", "Se", "Se", "Mo", "Se", "Se", "Mo", "Se", "Se", "Rh", "Rh", "Rh", "Rh", "Rh", "Rh", "Rh", "Rh", "Rh", "Rh", "Rh", "Rh", "Rh", "Rh", "Rh", "Rh", "Rh", "Rh", "Rh", "Rh", "Rh", "Rh", "Rh", "Rh", "Rh", "Rh", "Rh", "Rh", "Rh", "Rh", "Rh", "Rh", "Rh", "Rh", "Rh", "Rh", "Rh", "Rh", "Rh", "Rh", "Rh", "Rh", "Rh", "Rh", "Rh", "Rh", "Rh", "Rh", "Rh", "Rh", "Rh", "Rh", "Rh", "Rh", "Rh", "Rh", "Rh", "Rh", "Rh", "Rh", "Rh", "Rh", "Rh", "Rh", "Rh", "Rh", "Rh", "Rh", "Rh", "Rh", "Rh", "Rh", "Rh", "Rh", "Rh", "Rh", "Rh", "Rh"], "positions_A": [[-8.59, -17.569, 17.532], [-8.526, -15.665, 19.178], [-8.552, -15.723, 15.8], [-10.134, -14.718, 17.493], [-10.117, -12.779, 19.115], [-10.086, -12.834, 15.795], [-5.237, -17.574, 17.506], [-5.209, -15.655, 19.15], [-5.198, -15.671, 15.85], [-6.878, -14.749, 17.496], [-6.825, -12.806, 19.113], [-6.829, -12.893, 15.798], [-8.458, -11.85, 17.446], [-8.478, -9.912, 19.059], [-8.473, -9.979, 15.701], [-10.124, -8.996, 17.383], [-10.196, -7.07, 19.019], [-10.172, -7.078, 15.677], [-5.164, -11.89, 17.437], [-5.184, -9.928, 19.034], [-5.144, -10.014, 15.751], [-6.856, -8.983, 17.372], [-6.911, -7.077, 19.032], [-6.91, -7.06, 15.702], [-8.556, -6.094, 17.374], [-8.607, -4.213, 19.06], [-8.619, -4.107, 15.755], [-10.306, -3.26, 17.448], [-10.268, -1.378, 19.135], [-10.321, -1.327, 15.827], [-5.281, -6.117, 17.395], [-5.33, -4.24, 19.082], [-5.363, -4.198, 15.733], [-6.953, -3.206, 17.439], [-6.962, -1.352, 19.143], [-6.95, -1.24, 15.791], [-8.61, -0.398, 17.486], [-8.571, 1.497, 19.156], [-8.596, 1.525, 15.865], [-5.308, -0.359, 17.52], [-5.275, 1.513, 19.197], [-5.281, 1.528, 15.798], [-0.48, -18.495, 13.491], [-0.403, -13.751, 13.511], [-2.656, -16.906, 13.54], [-0.339, -9.237, 13.508], [-2.694, -12.355, 13.512], [-4.904, -15.428, 13.494], [-0.016, -4.608, 13.502], [-2.422, -7.684, 13.483], [-4.766, -10.701, 13.473], [0.014, -0.085, 13.533], [-2.234, -3.173, 13.493], [-4.544, -6.177, 13.499], [-4.332, -1.53, 13.498], [-4.888, -17.727, 12.248], [-4.793, -13.092, 12.218], [-0.455, -16.172, 12.231], [-4.649, -8.464, 12.218], [-0.346, -11.544, 12.216], [-2.621, -14.632, 12.23], [-4.489, -3.857, 12.217], [-0.188, -6.932, 12.225], [-2.501, -10.014, 12.228], [-2.717, -19.254, 12.243], [-0.033, -2.311, 12.221], [-2.327, -5.39, 12.215], [-2.204, -0.784, 12.229], [-2.668, -16.946, 10.923], [-2.541, -12.324, 10.923], [-4.828, -15.406, 10.923], [-2.414, -7.703, 10.923], [-4.701, -10.784, 10.923], [-0.381, -13.865, 10.923], [-2.287, -3.081, 10.923], [-4.574, -6.162, 10.923], [-0.254, -9.243, 10.923], [-0.508, -18.487, 10.923], [-4.447, -1.541, 10.923], [-0.127, -4.622, 10.923], [-6.607, 0.0, 10.923], [-0.445, -16.176, 9.564], [-0.318, -11.554, 9.564], [-2.605, -14.635, 9.564], [-0.191, -6.933, 9.564], [-2.478, -10.014, 9.564], [-4.765, -13.095, 9.564], [-0.064, -2.311, 9.564], [-2.351, -5.392, 9.564], [-4.638, -8.473, 9.564], [-4.892, -17.716, 9.564], [-2.224, -0.77, 9.564], [-4.511, -3.851, 9.564], [-2.732, -19.257, 9.564], [-4.828, -15.406, 8.212], [-4.701, -10.784, 8.212], [-0.381, -13.865, 8.212], [-4.574, -6.162, 8.212], [-0.254, -9.243, 8.212], [-2.541, -12.324, 8.212], [-4.447, -1.541, 8.212], [-0.127, -4.622, 8.212], [-2.414, -7.703, 8.212], [-2.668, -16.946, 8.212], [0.0, 0.0, 8.212], [-2.287, -3.081, 8.212], [-0.508, -18.487, 8.212], [-2.605, -14.635, 7.023], [-2.478, -10.014, 7.023], [-4.765, -13.095, 7.023], [-2.351, -5.392, 7.023], [-4.638, -8.473, 7.023], [-0.318, -11.554, 7.023], [-2.224, -0.77, 7.023], [-4.511, -3.851, 7.023], [-0.191, -6.933, 7.023], [-0.445, -16.176, 7.023], [-2.732, -19.257, 7.023], [-0.064, -2.311, 7.023], [-4.892, -17.716, 7.023]]}}, {"contact_thickness": "7 planes", "contact_strains": [0.0166, -0.0129], "area_A2": 132.33, "weight": 0.5, "values": {"electron_barrier_eV": 0.896, "hole_barrier_eV": 0.909, "work_function_of_slab_underside_eV": 4.748, "vacuum_level_change_on_adding_sheet_eV": -0.099, "rigid_work_of_separation_J_per_m2": 1.49, "spacing_between_outer_planes_A": 2.231}, "largest_force_eV_per_A": 0.018, "structure_from_learned_potential": {"cell_A": [[-6.607, 0.0, 0.0], [1.652, -20.027, 0.0], [0.0, 0.0, 27.561]], "symbols": ["Mo", "Se", "Se", "Mo", "Se", "Se", "Mo", "Se", "Se", "Mo", "Se", "Se", "Mo", "Se", "Se", "Mo", "Se", "Se", "Mo", "Se", "Se", "Mo", "Se", "Se", "Mo", "Se", "Se", "Mo", "Se", "Se", "Mo", "Se", "Se", "Mo", "Se", "Se", "Mo", "Se", "Se", "Mo", "Se", "Se", "Rh", "Rh", "Rh", "Rh", "Rh", "Rh", "Rh", "Rh", "Rh", "Rh", "Rh", "Rh", "Rh", "Rh", "Rh", "Rh", "Rh", "Rh", "Rh", "Rh", "Rh", "Rh", "Rh", "Rh", "Rh", "Rh", "Rh", "Rh", "Rh", "Rh", "Rh", "Rh", "Rh", "Rh", "Rh", "Rh", "Rh", "Rh", "Rh", "Rh", "Rh", "Rh", "Rh", "Rh", "Rh", "Rh", "Rh", "Rh", "Rh", "Rh", "Rh", "Rh", "Rh", "Rh", "Rh", "Rh", "Rh", "Rh", "Rh", "Rh", "Rh", "Rh", "Rh", "Rh", "Rh", "Rh", "Rh", "Rh", "Rh", "Rh", "Rh", "Rh", "Rh", "Rh", "Rh", "Rh", "Rh", "Rh", "Rh", "Rh", "Rh", "Rh", "Rh", "Rh", "Rh", "Rh", "Rh", "Rh", "Rh", "Rh", "Rh"], "positions_A": [[-8.553, -17.55, 18.902], [-8.507, -15.643, 20.553], [-8.533, -15.699, 17.179], [-10.132, -14.714, 18.862], [-10.123, -12.769, 20.48], [-10.098, -12.834, 17.17], [-5.216, -17.56, 18.885], [-5.2, -15.641, 20.529], [-5.195, -15.664, 17.238], [-6.862, -14.719, 18.867], [-6.821, -12.779, 20.486], [-6.817, -12.861, 17.167], [-8.461, -11.851, 18.806], [-8.486, -9.91, 20.419], [-8.464, -9.968, 17.074], [-10.128, -8.974, 18.746], [-10.175, -7.064, 20.398], [-10.147, -7.064, 17.045], [-5.166, -11.86, 18.802], [-5.178, -9.911, 20.409], [-5.154, -9.978, 17.115], [-6.847, -8.98, 18.749], [-6.886, -7.067, 20.392], [-6.879, -7.058, 17.077], [-8.543, -6.095, 18.743], [-8.571, -4.211, 20.428], [-8.574, -4.123, 17.124], [-10.252, -3.241, 18.813], [-10.225, -1.366, 20.508], [-10.256, -1.308, 17.202], [-5.237, -6.107, 18.76], [-5.28, -4.228, 20.447], [-5.309, -4.19, 17.101], [-6.918, -3.215, 18.803], [-6.918, -1.354, 20.507], [-6.917, -1.248, 17.171], [-8.571, -0.382, 18.863], [-8.539, 1.509, 20.54], [-8.557, 1.542, 17.252], [-5.266, -0.359, 18.876], [-5.241, 1.516, 20.561], [-5.252, 1.552, 17.18], [-0.484, -18.496, 14.851], [-0.41, -13.815, 14.887], [-2.666, -16.94, 14.955], [-0.315, -9.258, 14.937], [-2.635, -12.342, 14.888], [-4.872, -15.416, 14.854], [-0.05, -4.605, 14.891], [-2.426, -7.698, 14.855], [-4.737, -10.75, 14.835], [0.03, -0.046, 14.924], [-2.245, -3.128, 14.861], [-4.561, -6.173, 14.876], [-4.369, -1.545, 14.866], [-4.881, -17.732, 13.603], [-4.787, -13.088, 13.582], [-0.457, -16.166, 13.598], [-4.658, -8.468, 13.591], [-0.351, -11.546, 13.594], [-2.62, -14.643, 13.598], [-4.492, -3.857, 13.575], [-0.192, -6.935, 13.577], [-2.493, -10.013, 13.574], [-2.718, -19.249, 13.595], [-0.03, -2.308, 13.591], [-2.324, -5.393, 13.589], [-2.2, -0.785, 13.594], [-2.668, -16.946, 12.25], [-2.541, -12.324, 12.25], [-4.828, -15.406, 12.25], [-2.414, -7.703, 12.25], [-4.701, -10.784, 12.25], [-0.381, -13.865, 12.25], [-2.287, -3.081, 12.25], [-4.574, -6.162, 12.25], [-0.254, -9.243, 12.25], [-0.508, -18.487, 12.25], [-4.447, -1.541, 12.25], [-0.127, -4.622, 12.25], [-6.607, 0.0, 12.25], [-0.445, -16.176, 10.919], [-0.318, -11.554, 10.919], [-2.605, -14.635, 10.919], [-0.191, -6.933, 10.919], [-2.478, -10.014, 10.919], [-4.765, -13.095, 10.919], [-0.064, -2.311, 10.919], [-2.351, -5.392, 10.919], [-4.638, -8.473, 10.919], [-4.892, -17.716, 10.919], [-2.224, -0.77, 10.919], [-4.511, -3.851, 10.919], [-2.732, -19.257, 10.919], [-4.828, -15.406, 9.566], [-4.701, -10.784, 9.566], [-0.381, -13.865, 9.566], [-4.574, -6.162, 9.566], [-0.254, -9.243, 9.566], [-2.541, -12.324, 9.566], [-4.447, -1.541, 9.566], [-0.127, -4.622, 9.566], [-2.414, -7.703, 9.566], [-2.668, -16.946, 9.566], [0.0, 0.0, 9.566], [-2.287, -3.081, 9.566], [-0.508, -18.487, 9.566], [-2.605, -14.635, 8.214], [-2.478, -10.014, 8.214], [-4.765, -13.095, 8.214], [-2.351, -5.392, 8.214], [-4.638, -8.473, 8.214], [-0.318, -11.554, 8.214], [-2.224, -0.77, 8.214], [-4.511, -3.851, 8.214], [-0.191, -6.933, 8.214], [-0.445, -16.176, 8.214], [-2.732, -19.257, 8.214], [-0.064, -2.311, 8.214], [-4.892, -17.716, 8.214], [-0.381, -13.865, 7.0], [-0.254, -9.243, 7.0], [-2.541, -12.324, 7.0], [-0.127, -4.622, 7.0], [-2.414, -7.703, 7.0], [-4.701, -10.784, 7.0], [1.652, -20.027, 7.0], [-2.287, -3.081, 7.0], [-4.574, -6.162, 7.0], [-4.828, -15.406, 7.0], [-0.508, -18.487, 7.0], [-4.447, -1.541, 7.0], [-2.668, -16.946, 7.0]]}, "structure_after_dft": {"cell_A": [[-6.607, 0.0, 0.0], [1.652, -20.027, 0.0], [0.0, 0.0, 27.561]], "symbols": ["Mo", "Se", "Se", "Mo", "Se", "Se", "Mo", "Se", "Se", "Mo", "Se", "Se", "Mo", "Se", "Se", "Mo", "Se", "Se", "Mo", "Se", "Se", "Mo", "Se", "Se", "Mo", "Se", "Se", "Mo", "Se", "Se", "Mo", "Se", "Se", "Mo", "Se", "Se", "Mo", "Se", "Se", "Mo", "Se", "Se", "Rh", "Rh", "Rh", "Rh", "Rh", "Rh", "Rh", "Rh", "Rh", "Rh", "Rh", "Rh", "Rh", "Rh", "Rh", "Rh", "Rh", "Rh", "Rh", "Rh", "Rh", "Rh", "Rh", "Rh", "Rh", "Rh", "Rh", "Rh", "Rh", "Rh", "Rh", "Rh", "Rh", "Rh", "Rh", "Rh", "Rh", "Rh", "Rh", "Rh", "Rh", "Rh", "Rh", "Rh", "Rh", "Rh", "Rh", "Rh", "Rh", "Rh", "Rh", "Rh", "Rh", "Rh", "Rh", "Rh", "Rh", "Rh", "Rh", "Rh", "Rh", "Rh", "Rh", "Rh", "Rh", "Rh", "Rh", "Rh", "Rh", "Rh", "Rh", "Rh", "Rh", "Rh", "Rh", "Rh", "Rh", "Rh", "Rh", "Rh", "Rh", "Rh", "Rh", "Rh", "Rh", "Rh", "Rh", "Rh", "Rh", "Rh", "Rh"], "positions_A": [[-8.558, -17.556, 18.866], [-8.498, -15.654, 20.514], [-8.525, -15.709, 17.131], [-10.109, -14.71, 18.83], [-10.095, -12.769, 20.451], [-10.068, -12.826, 17.135], [-5.204, -17.565, 18.843], [-5.183, -15.646, 20.488], [-5.176, -15.662, 17.194], [-6.853, -14.733, 18.835], [-6.801, -12.791, 20.451], [-6.803, -12.876, 17.135], [-8.435, -11.84, 18.781], [-8.454, -9.904, 20.399], [-8.437, -9.964, 17.036], [-10.096, -8.988, 18.72], [-10.164, -7.063, 20.357], [-10.141, -7.072, 17.014], [-5.142, -11.873, 18.775], [-5.154, -9.916, 20.376], [-5.124, -9.993, 17.087], [-6.828, -8.971, 18.721], [-6.878, -7.066, 20.378], [-6.875, -7.056, 17.041], [-8.52, -6.094, 18.713], [-8.565, -4.208, 20.394], [-8.569, -4.12, 17.083], [-10.259, -3.257, 18.78], [-10.231, -1.372, 20.464], [-10.274, -1.322, 17.162], [-5.25, -6.108, 18.734], [-5.285, -4.228, 20.415], [-5.315, -4.199, 17.058], [-6.91, -3.208, 18.769], [-6.919, -1.349, 20.472], [-6.914, -1.24, 17.124], [-8.57, -0.392, 18.824], [-8.538, 1.505, 20.492], [-8.562, 1.533, 17.208], [-5.27, -0.351, 18.846], [-5.24, 1.518, 20.527], [-5.251, 1.546, 17.119], [-0.482, -18.495, 14.849], [-0.418, -13.797, 14.885], [-2.667, -16.932, 14.942], [-0.332, -9.236, 14.915], [-2.657, -12.329, 14.882], [-4.886, -15.416, 14.852], [-0.048, -4.621, 14.891], [-2.42, -7.681, 14.85], [-4.763, -10.731, 14.833], [0.038, -0.047, 14.916], [-2.227, -3.13, 14.857], [-4.546, -6.171, 14.882], [-4.357, -1.546, 14.864], [-4.884, -17.73, 13.611], [-4.787, -13.088, 13.584], [-0.456, -16.169, 13.596], [-4.658, -8.465, 13.58], [-0.354, -11.551, 13.588], [-2.623, -14.639, 13.6], [-4.496, -3.863, 13.58], [-0.19, -6.933, 13.591], [-2.496, -10.007, 13.588], [-2.713, -19.251, 13.602], [-0.025, -2.301, 13.592], [-2.323, -5.38, 13.581], [-2.203, -0.788, 13.594], [-2.668, -16.946, 12.247], [-2.541, -12.324, 12.247], [-4.828, -15.406, 12.247], [-2.414, -7.703, 12.247], [-4.701, -10.784, 12.247], [-0.381, -13.865, 12.247], [-2.287, -3.081, 12.247], [-4.574, -6.162, 12.247], [-0.254, -9.243, 12.247], [-0.508, -18.487, 12.247], [-4.447, -1.541, 12.247], [-0.127, -4.622, 12.247], [-6.607, 0.0, 12.247], [-0.445, -16.176, 10.932], [-0.318, -11.554, 10.932], [-2.605, -14.635, 10.932], [-0.191, -6.933, 10.932], [-2.478, -10.014, 10.932], [-4.765, -13.095, 10.932], [-0.064, -2.311, 10.932], [-2.351, -5.392, 10.932], [-4.638, -8.473, 10.932], [-4.892, -17.716, 10.932], [-2.224, -0.77, 10.932], [-4.511, -3.851, 10.932], [-2.732, -19.257, 10.932], [-4.828, -15.406, 9.588], [-4.701, -10.784, 9.588], [-0.381, -13.865, 9.588], [-4.574, -6.162, 9.588], [-0.254, -9.243, 9.588], [-2.541, -12.324, 9.588], [-4.447, -1.541, 9.588], [-0.127, -4.622, 9.588], [-2.414, -7.703, 9.588], [-2.668, -16.946, 9.588], [0.0, 0.0, 9.588], [-2.287, -3.081, 9.588], [-0.508, -18.487, 9.588], [-2.605, -14.635, 8.237], [-2.478, -10.014, 8.237], [-4.765, -13.095, 8.237], [-2.351, -5.392, 8.237], [-4.638, -8.473, 8.237], [-0.318, -11.554, 8.237], [-2.224, -0.77, 8.237], [-4.511, -3.851, 8.237], [-0.191, -6.933, 8.237], [-0.445, -16.176, 8.237], [-2.732, -19.257, 8.237], [-0.064, -2.311, 8.237], [-4.892, -17.716, 8.237], [-0.381, -13.865, 7.033], [-0.254, -9.243, 7.033], [-2.541, -12.324, 7.033], [-0.127, -4.622, 7.033], [-2.414, -7.703, 7.033], [-4.701, -10.784, 7.033], [1.652, -20.027, 7.033], [-2.287, -3.081, 7.033], [-4.574, -6.162, 7.033], [-4.828, -15.406, 7.033], [-0.508, -18.487, 7.033], [-4.447, -1.541, 7.033], [-2.668, -16.946, 7.033]]}}], "notes_on_the_results": {"notes": ["the sheet is chemically bound, by over 1 J/m², so mixed states may lie in its gap, and the barriers only say where the free sheet's edges would lie"]}, "run_times": ["starting structure from the learned potential PET-MAD, 2 runs (120 to 133 atoms): 83 to 147 s each on 16 vCPUs (AMD EPYC).", "r²SCAN+rVV10 relaxation in our DFT code, 2 runs (120 to 133 atoms): 536 to 786 s each on 60 vCPUs (AMD EPYC).", "r²SCAN+rVV10 single point in our DFT code, 2 runs (120 to 133 atoms): 183 to 523 s each on 60 vCPUs (AMD EPYC, Intel Xeon).", "r²SCAN+rVV10 single points on the whole and its two parts in our DFT code, 2 runs (120 to 133 atoms): 486 to 1,883 s each on 60 vCPUs (AMD EPYC, Intel Xeon).", "single point in r²SCAN+rVV10, in our DFT code, 2 runs (78 to 91 atoms): 303 to 478 s each on 16 vCPUs (Intel Xeon)."]}